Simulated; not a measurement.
{"formula": "WMoSe4", "space_group": "Cmm2", "property": "point defect", "of": {"defect": "W vacancy"}, "method": {"name": "HSE06 supercell at one k-point, with the atoms held where r²SCAN+rVV10 left them after a search in PBEsol, and corrected for its size", "program": "VASP 6.6.1, with our DFT code for the band gap and the permittivities, and pydefect 0.10.1 for the correction", "known_error": "This sort of defect wasn't checked systematically, but donors' levels deeper than 0.1 eV were 0.3 eV from measured ones on average, and anion vacancies' 0.5 eV."}, "notes": ["Charges from +2 to −4 were calculated, in a supercell of 48 atoms whose images lie 10.1 Å apart. There, at one mean-value k-point, away from Γ, VASP relaxed 56 defect structures with PBEsol, and then, with r²SCAN+rVV10, the best at each charge that the defect held. A relaxation stops, often at its first step in the second functional, once it is predicted to gain under 4 meV more in the first or 8 meV in the second, and that gain is counted. One that runs out of steps may have up to 50 meV left. The size correction (after Kumagai and Oba) uses a static permittivity of 6.2 to 15.4 by axis.", "Each charge's spin was chosen at a k-point that splits degenerate levels, and in PBEsol unless another came close there, so a higher one may be the true one."], "caution": "Some of these results are doubtful; see the notes after them.", "structure": {"cell": {"a": 3.311, "b": 13.329, "c": 5.713}, "sites": [["W", "2a", 0, 0, 0], ["Mo", "2b", 0, 0.5, 0.4978], ["Se", "4e", 0, 0.1247, 0.3323], ["Se", "4e", 0, 0.3756, 0.8327]], "relaxed_in": "r²SCAN+rVV10", "starting_structure": "a calculated one from the Open Quantum Materials Database"}, "values": {"host_band_gap_eV": 1.5, "stable_charges": [0, -1, -2, -3], "further_charges_may_be_stable": true, "transition_levels": [{"charges": "0/-1", "above_valence_band_eV": 0.5, "below_conduction_band_eV": 1.0}, {"charges": "-1/-2", "above_valence_band_eV": 0.97, "below_conduction_band_eV": 0.53}, {"charges": "-2/-3", "above_valence_band_eV": 1.26, "below_conduction_band_eV": 0.23}]}, "ground_state": {"method": "r²SCAN+rVV10", "program": "our DFT code", "energy_above_hull_meV_per_atom": 6, "magnetic_order": "none"}, "notes_on_the_results": {"notes": ["VASP then ran HSE06 on seven of the defect's structures and on the perfect cell, with the atoms held. Those are the states that were stable in r²SCAN or might become so, and the hybrid hasn't tested any other charge. The valence-band top is the perfect cell's highest level, moved by r²SCAN's step from its k-point to the true top, and the gap of 1.5 eV is HSE06's by our DFT code. These values leave out spin–orbit coupling, which narrows the ground state's gap by 0.04 eV.", "A charge of +1 isn't counted, since its last carriers may belong to the host, and stay near the defect only in so small a cell. But it may be a real state of the defect.", "As the Fermi level rises through the gap, the defect's charge seems to go from +1 to 0, then −1, then −2, then −3. (+1/0) isn't settled, and came out 0.28 eV above the valence-band top and 1.22 eV below the conduction-band bottom. (0/−1) lies 0.50 eV above the valence-band top and 1.00 eV below the conduction-band bottom. (−1/−2) lies 0.97 eV above the valence-band top and 0.53 eV below the conduction-band bottom. (−2/−3) lies 1.26 eV above the valence-band top and 0.23 eV below the conduction-band bottom.", "Counting from the valence-band top, the study from r²SCAN+rVV10's energies, in the same gap, has (0/−1) at 0.53 eV; (−1/−2) at 0.92 eV; (−2/−3) at 1.25 eV.", "At a charge of −3, with one unpaired electron and 60% of the atoms' spin on two Mo and two W, its 6 nearest Se (at first 2.53 Å away) move by up to 0.2 Å outwards and 0.1 Å inwards. At a charge of −2, with two unpaired electrons and 59% of the atoms' spin on three Mo, its 6 nearest Se (at first 2.53 Å away) move by up to 0.1 Å outwards and 0.2 Å inwards. At a charge of −1, with three unpaired electrons and 67% of the atoms' spin on three Mo and two Se, its 6 nearest Se (at first 2.53 Å away) move by up to 0.2 Å outwards and 0.2 Å inwards. At a charge of 0, with two unpaired electrons and 76% of the atoms' spin on two Mo and four Se, its 6 nearest Se (at first 2.53 Å away) move by up to 0.1 Å outwards and 0.1 Å inwards. At a charge of +1, with three unpaired electrons and 75% of the atoms' spin on two Mo and six Se, its 6 nearest Se (at first 2.53 Å away) move about 0.05 Å inwards.", "At a charge of −2 or above, the vacancy's holes can bond the anions around it in many ways. So further starting structures brought those anions together, or moved one towards the empty site. The most promising new structures, if any, were also relaxed in r²SCAN+rVV10, and count where it finds them clearly lower. A still lower one isn't ruled out. That near the conduction-band bottom, and at so high a charge, (−2/−3) may not lie in the gap at all, given the error of the correction for the cell's size.", "In r²SCAN another spin lay about as low at a charge of 0, −1, −2 and −3. The hybrid wasn't run with that spin, so such a charge may be more stable than it seems here.", "The remaining notes are on the crystal's structure and ground state.", "Another structure of this formula, one from the Materials Project in space group P-6m2, lies 5 meV per atom below the crystal.", "At its size, the gap in r²SCAN+rVV10 is typically 20 to 40% too narrow, by our tests, and can be under half the real one."]}, "run_times": {"this_property": ["Our DFT code, r²SCAN single point, 2 runs (6 atoms): 8 s (80 k-points) and 12 s (360 k-points) on 4 vCPUs (AMD EPYC).", "Our DFT code, r²SCAN single point with band energies, 4 runs (6 atoms): from 9 s (80 k-points, bands at 10 k-points) to 15 s (80 k-points, bands at 100 k-points) on 4 vCPUs (AMD EPYC), summing to 47 s.", "Our DFT code, HSE06 single point with band energies (6 atoms, 144 k-points, bands at 4 k-points): 81 s on 16 vCPUs (AMD EPYC).", "Our DFT code, r²SCAN DFPT Γ-point phonons, permittivity and Born charges with their ground state (6 atoms, 144 k-points, further k-points of its own for the field's response): 37 s on 16 vCPUs (AMD EPYC).", "pydefect, finite-size charge corrections, 62 runs: 2 to 5 s each on 4 vCPUs (AMD EPYC), summing to 2.6 min.", "Its runs, timed or not, include those on the perfect crystal, and the semilocal search for the defect's structures."]}}